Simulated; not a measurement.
{"formula": "Cu2HgSiTe2S2", "space_group": "C2", "property": "point defect", "of": {"defect": "Fe on Cu's site"}, "method": {"name": "r²SCAN supercell at one k-point, searched from several starting structures in PBEsol, corrected for its size, and set against HSE06's band edges", "program": "VASP 6.6.1, with our DFT code for the band edges and the permittivity, and pydefect 0.10.1 for the correction", "known_error": "Twenty-nine levels of Ti to Cu, nearly all in tetrahedral semiconductors, were 0.2 eV from measured ones on average, but both in gaps of over 3.5 eV were 0.8 too high; formation energies were 0.5 eV off for Schottky and Frenkel pairs, nearly all in halides, and a like calculation of neutral oxygen vacancies was 0.8 eV off."}, "notes": ["Charges from +3 to −1 were calculated, in a supercell of 48 atoms whose images lie 10.8 Å apart. There, at one mean-value k-point, away from Γ, VASP relaxed 25 defect structures with PBEsol, and then, with r²SCAN, the best at each charge that the defect held. A relaxation stops, often at its first step in the second functional, once it is predicted to gain under 4 meV more in the first or 8 meV in the second, and that gain is counted. One that runs out of steps may have up to 50 meV left. The size correction (after Kumagai and Oba) uses a static permittivity of 12.1 to 15.4 by axis, from our DFT code's perturbation theory with r²SCAN. That functional gives this crystal a direct gap of only 0.39 eV, so the permittivity is a rough one, from a coarse k-mesh that avoids the points of high symmetry.", "Where Fe has a partly filled d or f shell, its levels are less sure, since r²SCAN misplaces such a shell.", "Only the nearest neighbours are listed, so longer bonds may be left out.", "The remaining notes are on the crystal's structure and ground state.", "r²SCAN puts Cu's and Ag's filled d levels too high, so such a compound's gap is typically 0.6 to 1.1 eV too narrow, and can close."], "caution": "Some of these results are doubtful; see the notes after them.", "values": {"host_band_gap_eV": 1.01, "stable_charges": [1, 0], "transition_levels": [{"charges": "+1/0", "above_valence_band_eV": 0.82, "below_conduction_band_eV": 0.19}], "formation_energy_with_fermi_level_at_valence_band_top_eV": {"+2": 0.25, "+1": 0.12, "0": 0.95}, "formation_energy_with_fermi_level_in_mid_gap_eV": 0.63, "growth_for_these_energies": {"favours_the_defect": "most", "chemical_potentials_from_elements_at_0_K_eV": {"Fe": -0.29, "Cu": -0.03}, "in_equilibrium_with": ["the phases into which the crystal would decompose, in its place", "solid Cu₄Si from our own calculations", "solid SiS₂ from the Materials Project", "solid Cu₅Si₂S₇ (structure by analogy)", "solid FeSi₂ from the Materials Project"]}, "unpaired_electrons": {"+1": 4, "0": 3}, "capture_of_a_carrier": {"charge_before": 0, "captures": "hole", "zero_phonon_line_eV": 0.82, "relaxation_energy_eV": 0.12, "mean_phonon_energy_meV": null, "huang_rhys_factor": null, "classical_barrier_to_nonradiative_capture_eV": null, "emission_peak_if_radiative_eV": 0.7, "emission_width_at_300_K_eV": 0.19}}, "structure": {"cell": {"a": 12.314, "b": 5.816, "c": 5.8, "beta": 116.01}, "sites": [["Cu", "4c", 0.2499, 0, 0.3033], ["Hg", "2a", 0, 0.5007, 0], ["Si", "2b", 0, 0.0482, 0.5], ["Te", "4c", 0.1412, 0.7927, 0.861], ["S", "4c", 0.1261, 0.2376, 0.4032]], "relaxed_in": "r²SCAN", "starting_structure": "a calculated one from the Open Quantum Materials Database"}, "ground_state": {"method": "r²SCAN", "program": "our DFT code", "energy_above_hull_meV_per_atom": 76, "magnetic_order": "none"}, "notes_on_the_results": {"notes": ["Aligned by the mean electrostatic potential, HSE06's valence-band top lies 0.51 eV below r²SCAN's, and its conduction-band bottom 0.12 eV above r²SCAN's, whose gap is 0.39 eV with the supercell's settings. These values leave out spin–orbit coupling, which narrows the ground state's gap by 0.04 eV. Unless it is said below, a deep level stays put while those edges move, so its depth changes by that edge's shift.", "At a charge of +1, with four unpaired electrons and 90% of the atoms' spin on one Fe, it has 2 S at 2.34 Å and 2 Te at 2.65 to 2.68 Å, where Cu had 2 S at 2.30 Å and 2 Te at 2.60 Å. At a charge of 0, with three unpaired electrons and 95% of the atoms' spin on one Fe, it has 2 S at 2.33 Å and 2 Te at 2.62 Å, where Cu had 2 S at 2.30 Å and 2 Te at 2.60 Å.", "These energies put the crystal 76 meV per atom above its competing phases of other formulas, so it is taken as level with them, which narrows the chemical potentials' range or fixes them.", "At a charge of 0 the defect can capture a hole from the valence-band top, which frees 0.82 eV. The atoms then move, by 2.7 amu^½ Å in mass-weighted distance, and give 0.12 eV to phonons, so the emission peaks at 0.70 eV. Of that relaxation, 0.06 eV is the correction for the cell's size, mostly for the ions' polarisation beyond it. The motion and its forces are only those within the cell. They relax too little within the cell for the phonons' energy to be told from noise, but by a classical estimate the band is 0.19 eV wide at half its height at 300 K. As it came, that energy is 22 meV, for a Huang–Rhys factor of 5.5, which is only for information. The two states' parabolas cross 1.0 eV up, which is the classical barrier to capture without light. Any error in HSE06's gap passes into these energies. This isn't the light of a transition within Fe's own d or f shells, which wasn't calculated. With so little relaxation the barrier can't be told from noise either. In our tests in GaN, this method's emission peaks were 0.15 to 0.9 eV too low.", "With the Fermi level at the valence-band top, the formation energy is 1.76 eV at a charge of +3. By these runs that charge is never stable, and in a larger cell the defect may not keep it.", "No growth is in equilibrium with so unstable a crystal. Its own atoms' chemical potentials are on average 0.08 eV higher than those that are used, and one element's may be many times that, which would shift the formation energies, but not the levels."]}, "run_times": {"this_property": ["Our DFT code, r²SCAN single point (8 atoms, 48 k-points): 9 s on 4 vCPUs (AMD EPYC).", "Our DFT code, HSE06 single point with band energies (8 atoms, 75 k-points, bands at 2 k-points): 3.2 min on 16 vCPUs (Intel Xeon).", "Our DFT code, r²SCAN single point with band energies (8 atoms, 5×5×5 k-mesh, bands at 4 k-points): 17 s on 4 vCPUs (AMD EPYC).", "Our DFT code, r²SCAN DFPT permittivity and Born charges with their ground state (8 atoms, 50 k-points): 2.5 min on 16 vCPUs (AMD EPYC).", "Our DFT code, r²SCAN DFPT Γ-point phonons with their ground state (8 atoms, 50 k-points): 13 min on 16 vCPUs (Intel Xeon).", "pydefect, finite-size charge corrections, 28 runs: 2 to 3 s each on 4 vCPUs (AMD EPYC), summing to 71 s.", "Its runs, timed or not, include those on the perfect crystal, and any on an element, but not those behind its hull of competing phases."]}}